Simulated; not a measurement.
{"formula": "Ag3Sn", "space_group": "I4/mmm", "property": "surface energy and work function", "of": {"face": "(0 0 1)", "terminations": ["AgSn, with 2 Ag at 2.10 Å beneath it as cut", "2 Ag, with AgSn at 2.10 Å beneath it as cut"]}, "method": {"name": "r²SCAN on a slab", "program": "dft", "known_error": "In our r²SCAN tests, work functions were 0.2 eV too low on average and up to 0.7 (37 faces of 16 crystals), and five elements' mean surface energies within 21% of measurement; compounds' are untested."}, "notes": ["The surface stress is rough: in our test on one face of a metal, it went from 0.8 to 1.9 N/m with the mesh and the thickness.", "The cut breaks 22.3 Ag–Ag (2.98 Å) and 22.3 Ag–Sn (2.98 Å) bonds per nm², for the two new faces together.", "The slab's two sides differ, so its energy and stress are their means, and any pair of numbers is in the order of the terminations.", "The slab is bare and stoichiometric. A learned potential (PET-OMat) chose its cut and starting positions, from which r²SCAN relaxed it, with its middle held. A reconstruction may have been missed, and no other thickness was tried.", "The values leave out spin–orbit coupling.", "The remaining notes are on the crystal's structure and ground state.", "r²SCAN puts grey tin, the reference for Sn, about 0.1 eV per atom too far below white tin, the metal (against the real difference in Mehl et al., arXiv:2010.07168). So a metal's formation energy can be about 0.1 eV too high for each Sn atom, as our fit to measured intermetallics also finds, with a wide scatter. That changes its energy above the hull only where elemental Sn is a competing phase."], "caution": "The crystal's structure or ground state is in some doubt; see the notes after the results.", "values": {"mean_surface_energy_J_per_m2": 0.85, "work_function_eV": [4.45, 4.07], "mean_tensile_surface_stress_averaged_over_directions_N_per_m": 0.8, "outer_atoms_move_out_from_slab_middle_A": [{"Sn": 0.07, "Ag": -0.14}, {"Ag": -0.14}]}, "structure": {"cell": {"a": 4.24, "c": 8.396}, "sites": [["Ag", "2a", 0, 0, 0], ["Ag", "4d", 0, 0.5, 0.25], ["Sn", "2b", 0, 0, 0.5]], "relaxed_in": "r²SCAN", "starting_structure": "a calculated one from the Alexandria database", "slab": {"atoms": 16, "thickness_A": 16.8, "surface_cell": {"a": 4.24, "b": 4.24, "gamma": 90.0}}}, "ground_state": {"method": "r²SCAN", "program": "dft", "energy_above_hull_meV_per_atom": 42, "magnetic_order": "none"}, "notes_on_the_results": {"notes": ["Another cut of this face gives 0.89 J/m².", "The remaining notes are on the crystal's structure and ground state.", "Another structure of this formula, one built by analogy in space group Cmcm, lies 23 meV per atom below the crystal.", "Another structure of this formula, a measured one (COD 9011118) in space group Pmmn, lies 21 meV per atom below the crystal."]}, "run_times": {"this_property": ["The learned potential PET-OMat, first guess at the structure, which DFT may not use (4 atoms): 15 s on 4 vCPUs (Intel Xeon).", "The learned potential PET-OMat, screening and relaxations of candidate slabs, 3 runs (at most 112 atoms): from 24 s (1 face) to 1.8 min (13 faces) on 16 vCPUs, summing to 2.7 min.", "r²SCAN relaxation in a fixed cell, 6 runs (cell with vacuum): from 22 s (16 atoms, 81 k-points, 4 steps) to 2.8 min (32 atoms, 35 k-points, 4 steps) on 16 vCPUs, summing to 5.8 min.", "r²SCAN single point, 7 runs: from 25 s (16 atoms, 169 k-points, cell with vacuum) to 2.0 min (24 atoms, 110 k-points, cell with vacuum) on 16 vCPUs, summing to 6.9 min.", "r²SCAN single point, 4 runs: from 52 s (4 atoms, 2,704 k-points) to 1.7 min (16 atoms, 169 k-points, cell with vacuum) on 4 vCPUs (Intel Xeon), summing to 5.5 min.", "Together these used 4.5 vCPU-hours.", "These runs were for 6 cuts of its faces together."]}}